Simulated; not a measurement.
{"material": "Ag(111) on HfSi(210) (FeB structure)", "family": "metal films on silicides and a germanide", "design": {"metal": "Ag(111)", "substrate": "HfSi(210)"}, "interface": "Ag(111) on HfSi(210) (FeB structure)", "metal_structure": "fcc", "model": "A clean film on a clean face, at 0 K. It is strained to a common cell with at least six of its atoms to a layer, and never to a smaller one or a multiple of that, even where the two lattices match, so it usually meets the face at many different sites. The work of adhesion is the work to part them, or twice the metal's surface energy if that is less. The contact angle follows from it by the Young–Dupré equation.", "method": "r²SCAN+rVV10 with PAW at 450 eV, in the DFT code. The learned potential PET-MAD searched for the face's reconstruction and the film's placing, and DFT relaxed the lowest that it found, with the ceramic's lower half held and the film's outer layers rigid. There is no dipole correction. Each material's crystal and surface energy, and an insulator's band edges, were calculated once beforehand, and aren't among this design's timed runs.", "check_against_measurements": {"summary": "No measurement of wetting was found for these crystals, so the values are unchecked. On insulating oxides and halides, the same method's changes were 0.73 J/m² off, against 0.84 for predicting none.", "properties": {}}, "work_of_adhesion_J_per_m2": 2.13, "work_to_part_J_per_m2": 2.13, "work_to_part_before_sides_relax_J_per_m2": 2.25, "work_to_part_by_PET_MAD_J_per_m2": 1.86, "given_back_as_sides_relax_J_per_m2": {"film": 0.07, "ceramic": 0.05}, "contact_angle_degrees": 44, "metal_surface_energy_J_per_m2": 1.24, "ceramic_surface_energy_mean_of_both_faces_J_per_m2": 1.83, "first_layer_above_highest_ceramic_atom_angstrom": 2.04, "first_layer_to_nearest_ceramic_atom": {"Ag–Si": {"least_angstrom": 2.48, "mean_angstrom": 2.78, "film_atoms": 15, "film_atoms_near_the_least": 10, "near_means_within_angstrom": 0.35}, "Ag–Hf": {"least_angstrom": 2.78, "mean_angstrom": 3.06, "film_atoms": 15, "film_atoms_near_the_least": 9, "near_means_within_angstrom": 0.35}}, "in_the_top_angstrom_of_a_cell_of_the_bare_face": "4 Si and 4 Hf", "area_angstrom2": 106.2, "film_principal_strains": [0.0149, -0.0304], "angle_as_laid_between_film_shortest_in_plane_bond_and_face_shortest_repeat_degrees": 13.7, "k_mesh": [3, 3, 1], "crystals": ["HfSi is indexed in Pnma, with a = 6.851 Å, b = 3.763 Å, c = 5.215 Å, as DFT relaxed it. It started from the Crystallography Open Database's entry 1538648, which PET-MAD relaxed first."], "structure_relaxed_by_PET_MAD": {"cell_angstrom": [[-10.178, 0.0, 0.0], [0.0, -10.43, 0.0], [0.0, 0.0, 28.927]], "elements": ["Si", "Si", "Si", "Si", "Hf", "Hf", "Hf", "Hf", "Hf", "Hf", "Hf", "Hf", "Si", "Si", "Si", "Si", "Si", "Si", "Si", "Si", "Hf", "Hf", "Hf", "Hf", "Hf", "Hf", "Hf", "Hf", "Si", "Si", "Si", "Si", "Si", "Si", "Si", "Si", "Hf", "Hf", "Hf", "Hf", "Hf", "Hf", "Hf", "Hf", "Si", "Si", "Si", "Si", "Si", "Si", "Si", "Si", "Hf", "Hf", "Hf", "Hf", "Hf", "Hf", "Hf", "Hf", "Si", "Si", "Si", "Si", "Ag", "Ag", "Ag", "Ag", "Ag", "Ag", "Ag", "Ag", "Ag", "Ag", "Ag", "Ag", "Ag", "Ag", "Ag", "Ag", "Ag", "Ag", "Ag", "Ag", "Ag", "Ag", "Ag", "Ag", "Ag", "Ag", "Ag", "Ag", "Ag", "Ag", "Ag", "Ag", "Ag", "Ag", "Ag", "Ag", "Ag", "Ag", "Ag", "Ag", "Ag", "Ag", "Ag", "Ag", "Ag", "Ag", "Ag", "Ag", "Ag", "Ag", "Ag", "Ag", "Ag", "Ag", "Ag", "Ag", "Ag", "Ag", "Ag", "Ag"], "positions_angstrom": [[-3.288, -3.368, 5.501], [-3.288, -8.584, 5.501], [-8.377, -4.456, 5.5], [-8.377, -9.671, 5.5], [-0.654, -3.247, 5.914], [-0.654, -8.462, 5.914], [-5.743, -4.577, 5.914], [-5.743, -9.792, 5.914], [-2.696, -0.665, 6.354], [-2.696, -5.88, 6.354], [-7.785, -1.943, 6.354], [-7.785, -7.159, 6.354], [-5.093, -1.916, 6.201], [-5.093, -7.131, 6.201], [-0.004, -0.693, 6.202], [-0.004, -5.908, 6.202], [-6.068, -3.289, 8.158], [-6.068, -8.504, 8.158], [-0.979, -4.534, 8.158], [-0.979, -9.75, 8.158], [-8.472, -4.568, 8.307], [-8.472, -9.784, 8.307], [-3.383, -3.255, 8.307], [-3.383, -8.47, 8.307], [-5.453, -0.656, 8.819], [-5.453, -5.871, 8.819], [-0.364, -1.952, 8.819], [-0.364, -7.167, 8.819], [-7.851, -1.881, 8.979], [-7.851, -7.097, 8.979], [-2.762, -0.726, 8.979], [-2.762, -5.942, 8.979], [-8.792, -3.331, 10.678], [-8.787, -8.555, 10.688], [-3.702, -4.487, 10.68], [-3.699, -9.704, 10.685], [-1.014, -4.58, 10.848], [-1.01, -9.795, 10.862], [-6.102, -3.245, 10.863], [-6.099, -8.46, 10.864], [-8.142, -0.65, 11.396], [-8.147, -5.862, 11.364], [-3.054, -1.96, 11.38], [-3.05, -7.178, 11.383], [-0.366, -1.919, 11.501], [-0.363, -7.144, 11.497], [-5.452, -0.682, 11.508], [-5.453, -5.899, 11.497], [-1.312, -3.301, 13.32], [-1.3, -8.526, 13.363], [-6.4, -4.525, 13.346], [-6.384, -9.74, 13.346], [-3.71, -4.559, 13.361], [-3.705, -9.766, 13.37], [-8.809, -3.274, 13.353], [-8.789, -8.481, 13.38], [-0.658, -0.657, 13.809], [-0.714, -5.849, 13.76], [-5.76, -1.984, 13.797], [-5.799, -7.191, 13.776], [-3.123, -1.876, 14.114], [-3.139, -7.093, 14.121], [-8.184, -0.746, 14.165], [-8.244, -5.9, 14.083], [-8.014, -7.067, 16.291], [-5.299, -6.227, 16.39], [-12.744, -5.595, 16.23], [-9.983, -4.892, 16.317], [-8.882, -9.773, 16.261], [-6.108, -9.124, 16.105], [-3.413, -8.408, 16.304], [-10.793, -7.71, 16.151], [-9.442, -12.548, 16.23], [-6.783, -11.866, 16.428], [-4.101, -11.138, 16.246], [-11.613, -10.459, 16.436], [-7.302, -4.176, 16.061], [-4.613, -13.925, 16.227], [-12.059, -13.312, 16.178], [-9.651, -6.487, 18.667], [-6.951, -5.762, 18.665], [-4.19, -5.064, 18.69], [-11.663, -4.389, 18.645], [-10.351, -9.235, 18.676], [-7.62, -8.574, 18.643], [-4.926, -7.86, 18.686], [-12.368, -7.168, 18.645], [-11.004, -12.062, 18.675], [-8.322, -11.326, 18.721], [-5.598, -10.631, 18.668], [-13.09, -9.933, 18.73], [-8.933, -14.111, 18.652], [-6.23, -13.452, 18.664], [-3.526, -12.72, 18.653], [-11.224, -5.955, 21.074], [-8.51, -5.26, 21.074], [-5.795, -4.564, 21.074], [-3.081, -3.869, 21.074], [-11.902, -8.737, 21.074], [-9.188, -8.041, 21.074], [-6.474, -7.346, 21.074], [-3.76, -6.65, 21.074], [-12.581, -11.518, 21.074], [-9.867, -10.823, 21.074], [-7.152, -10.127, 21.074], [-4.438, -9.432, 21.074], [-10.545, -13.604, 21.074], [-7.831, -12.909, 21.074], [-5.117, -12.214, 21.074], [-8.057, -6.882, 23.427], [-5.343, -6.187, 23.427], [-12.807, -5.492, 23.427], [-10.093, -4.796, 23.427], [-8.736, -9.664, 23.427], [-6.022, -8.968, 23.427], [-3.308, -8.273, 23.427], [-10.771, -7.578, 23.427], [-9.414, -12.445, 23.427], [-6.7, -11.75, 23.427], [-3.986, -11.054, 23.427], [-11.45, -10.359, 23.427], [-7.379, -4.101, 23.427], [-4.664, -13.836, 23.427], [-12.128, -13.141, 23.427]]}, "structure_relaxed_by_DFT": {"cell_angstrom": [[-10.178, 0.0, 0.0], [0.0, -10.43, 0.0], [0.0, 0.0, 28.927]], "elements": ["Si", "Si", "Si", "Si", "Hf", "Hf", "Hf", "Hf", "Hf", "Hf", "Hf", "Hf", "Si", "Si", "Si", "Si", "Si", "Si", "Si", "Si", "Hf", "Hf", "Hf", "Hf", "Hf", "Hf", "Hf", "Hf", "Si", "Si", "Si", "Si", "Si", "Si", "Si", "Si", "Hf", "Hf", "Hf", "Hf", "Hf", "Hf", "Hf", "Hf", "Si", "Si", "Si", "Si", "Si", "Si", "Si", "Si", "Hf", "Hf", "Hf", "Hf", "Hf", "Hf", "Hf", "Hf", "Si", "Si", "Si", "Si", "Ag", "Ag", "Ag", "Ag", "Ag", "Ag", "Ag", "Ag", "Ag", "Ag", "Ag", "Ag", "Ag", "Ag", "Ag", "Ag", "Ag", "Ag", "Ag", "Ag", "Ag", "Ag", "Ag", "Ag", "Ag", "Ag", "Ag", "Ag", "Ag", "Ag", "Ag", "Ag", "Ag", "Ag", "Ag", "Ag", "Ag", "Ag", "Ag", "Ag", "Ag", "Ag", "Ag", "Ag", "Ag", "Ag", "Ag", "Ag", "Ag", "Ag", "Ag", "Ag", "Ag", "Ag", "Ag", "Ag", "Ag", "Ag", "Ag", "Ag"], "positions_angstrom": [[-3.288, -3.368, 5.501], [-3.288, -8.584, 5.501], [-8.377, -4.456, 5.5], [-8.377, -9.671, 5.5], [-0.654, -3.247, 5.914], [-0.654, -8.462, 5.914], [-5.743, -4.577, 5.914], [-5.743, -9.792, 5.914], [-2.696, -0.665, 6.354], [-2.696, -5.88, 6.354], [-7.785, -1.943, 6.354], [-7.785, -7.159, 6.354], [-5.093, -1.916, 6.201], [-5.093, -7.131, 6.201], [-0.004, -0.693, 6.202], [-0.004, -5.908, 6.202], [-6.068, -3.289, 8.158], [-6.068, -8.504, 8.158], [-0.979, -4.534, 8.158], [-0.979, -9.75, 8.158], [-8.472, -4.568, 8.307], [-8.472, -9.784, 8.307], [-3.383, -3.255, 8.307], [-3.383, -8.47, 8.307], [-5.453, -0.656, 8.819], [-5.453, -5.871, 8.819], [-0.364, -1.952, 8.819], [-0.364, -7.167, 8.819], [-7.851, -1.881, 8.979], [-7.851, -7.097, 8.979], [-2.762, -0.726, 8.979], [-2.762, -5.942, 8.979], [-8.852, -3.332, 10.669], [-8.841, -8.554, 10.681], [-3.762, -4.482, 10.674], [-3.752, -9.697, 10.678], [-1.074, -4.557, 10.852], [-1.066, -9.77, 10.867], [-6.164, -3.256, 10.868], [-6.156, -8.471, 10.872], [-8.226, -0.65, 11.371], [-8.231, -5.861, 11.347], [-3.14, -1.949, 11.353], [-3.136, -7.167, 11.362], [-0.456, -1.907, 11.502], [-0.453, -7.136, 11.497], [-5.539, -0.684, 11.508], [-5.542, -5.904, 11.498], [-1.435, -3.274, 13.326], [-1.423, -8.503, 13.378], [-6.52, -4.515, 13.335], [-6.509, -9.735, 13.338], [-3.839, -4.545, 13.35], [-3.834, -9.752, 13.355], [-8.937, -3.266, 13.333], [-8.916, -8.471, 13.364], [-0.751, -0.642, 13.798], [-0.826, -5.832, 13.74], [-5.861, -1.974, 13.794], [-5.909, -7.174, 13.788], [-3.218, -1.851, 14.098], [-3.25, -7.062, 14.113], [-8.276, -0.761, 14.161], [-8.359, -5.893, 14.084], [-7.986, -7.1, 16.216], [-5.287, -6.242, 16.379], [-12.746, -5.628, 16.182], [-9.973, -4.928, 16.251], [-8.897, -9.793, 16.208], [-6.11, -9.168, 16.037], [-3.422, -8.436, 16.25], [-10.792, -7.756, 16.076], [-9.488, -12.566, 16.186], [-6.837, -11.903, 16.399], [-4.126, -11.168, 16.205], [-11.641, -10.498, 16.428], [-7.298, -4.204, 15.985], [-4.62, -13.944, 16.17], [-12.076, -13.352, 16.081], [-9.647, -6.515, 18.578], [-6.956, -5.779, 18.59], [-4.175, -5.08, 18.635], [-11.654, -4.411, 18.552], [-10.353, -9.254, 18.611], [-7.624, -8.604, 18.558], [-4.929, -7.882, 18.62], [-12.368, -7.194, 18.568], [-10.997, -12.093, 18.605], [-8.328, -11.342, 18.666], [-5.601, -10.657, 18.595], [-13.102, -9.949, 18.67], [-8.918, -14.133, 18.569], [-6.219, -13.478, 18.586], [-3.513, -12.742, 18.574], [-11.211, -5.956, 20.966], [-8.497, -5.26, 20.966], [-5.783, -4.565, 20.966], [-3.069, -3.87, 20.966], [-11.89, -8.737, 20.966], [-9.176, -8.042, 20.966], [-6.462, -7.346, 20.966], [-3.748, -6.651, 20.966], [-12.568, -11.519, 20.966], [-9.854, -10.823, 20.966], [-7.14, -10.128, 20.966], [-4.426, -9.433, 20.966], [-10.533, -13.605, 20.966], [-7.819, -12.909, 20.966], [-5.105, -12.214, 20.966], [-8.045, -6.883, 23.319], [-5.331, -6.188, 23.319], [-12.795, -5.492, 23.319], [-10.08, -4.797, 23.319], [-8.723, -9.664, 23.319], [-6.009, -8.969, 23.319], [-3.295, -8.274, 23.319], [-10.759, -7.578, 23.319], [-9.402, -12.446, 23.319], [-6.688, -11.75, 23.319], [-3.974, -11.055, 23.319], [-11.438, -10.36, 23.319], [-7.366, -4.101, 23.319], [-4.652, -13.836, 23.319], [-12.116, -13.141, 23.319]]}, "run_times": ["search of a film's placings with PET-MAD (124 atoms): 67 s on 16 vCPUs (AMD EPYC).", "r²SCAN+rVV10 relaxation of a slab, 5 runs (60 to 124 atoms): 95 to 479 s each on 16 vCPUs (AMD EPYC, Intel Xeon)."]}